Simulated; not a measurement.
{"formula": "Ra2FePuO6", "space_group": "Fm-3m", "property": "magnetic ground state among collinear orders", "method": {"name": "r²SCAN+U (U = 2.5 eV on Fe and 1 eV on Pu)", "program": "dft", "known_error": "On oxides and halides with a U in our tests, it told rightly whether a magnet has a net moment or is an antiferromagnet in 158 of 184, missed measured ordered moments by 0.3 μB on average, and gave an order to 10 of 11 that really have none."}, "notes": ["The moments are spins alone, and a site's is that within a sphere whose radius is about 0.4 of its atom's shortest bond.", "The values with spin–orbit coupling rest on a further run, with no atom moved and the spins started along c. All the others leave it out. A small change in an actinide's spin doesn't show that the coupling matters little.", "Nearly all the compounds of Ra from which the hull is built are copies of like elements' compounds, so a missing competing phase is likelier than usual.", "The moments on plutonium are the spins alone, without the orbital moment, which opposes the spin and is usually as large or larger. The real moments on plutonium, and their order, may be quite different, or they may vanish.", "In our tests on oxides, the gap in r²SCAN with a U missed measured ones by 0.5 eV on average, and was about as often too wide as too narrow."], "caution": "Some of these results are doubtful; see the notes after them.", "values": {"magnetic_order": "ferromagnetic", "kind_of_order_is_decided_in_this_method": true, "net_moment_μB_per_formula_unit": 8.0, "magnetisation_T": 0.62, "site_moments_μB": {"Fe": 3.98, "Pu": 3.0, "O": 0.04}, "with_spin_orbit": {"sizes_of_spin_moments_μB": {"Fe": 3.99, "Pu": 2.8}, "net_spin_moment_μB_per_formula_unit": 7.83}, "without_it_on_the_same_k_points": {"sizes_of_spin_moments_μB": {"Fe": 3.98, "Pu": 3.0}, "net_spin_moment_μB_per_formula_unit": 8.0}, "list_of_orders": [{"order": "parallel spins", "energy_meV_per_magnetic_atom": 0}, {"order": "spins opposed in 1/6 of the Fe–Pu pairs at 4.22 Å", "energy_meV_per_magnetic_atom": 15.4}, {"order": "spins opposed in 1/3 of the Fe–Pu pairs at 4.22 Å", "energy_meV_per_magnetic_atom": 26}, {"order": "spins opposed in half of the Fe–Pu pairs at 4.22 Å", "energy_meV_per_magnetic_atom": 52}, {"order": "Fe opposed to Pu (spins opposed in all of the Fe–Pu pairs at 4.22 Å)", "energy_meV_per_magnetic_atom": 96}]}, "structure": {"cell": {"a": 8.436}, "sites": [["Ra", "8c", 0.25, 0.25, 0.25], ["Fe", "4a", 0, 0, 0], ["Pu", "4b", 0.5, 0.5, 0.5], ["O", "24e", 0.2444, 0, 0]], "relaxed_in": "r²SCAN+U (U = 2.5 eV on Fe and 1 eV on Pu)", "starting_structure": "a guess, made by putting other elements into another crystal's structure, with its cell estimated from like compounds, by learned potentials and a fit to DFT's volumes"}, "ground_state": {"method": "r²SCAN+U", "program": "dft", "energy_above_hull_meV_per_atom": 0}, "notes_on_the_results": {"notes": ["By their coarse meshes of k-points, the list's energies can be several meV off.", "The pairs that O bridges at over 140° are Fe–O–Pu at 4.22 Å (180°).", "This is the lowest state found from six collinear starts. The list's distances and energies, per Fe or Pu atom, are from rougher runs with fewer k-points, on the structure relaxed from parallel spins. With the two compared states relaxed and with the full k-points, the best other state of short period (spins opposed in 1/3 of the pairs at 4.22 Å) lies 21 meV per Fe or Pu atom higher. An order that turns over less often, as with two layers up and two down, or unevenly, as with one spin in four, lies closer to parallel spins, at +12.7 meV per Fe or Pu atom with the full k-points, but isn't counted as the best other state. The list leaves out further states, from +60 up.", "The electrons with a U may settle in several states, and this is the lowest that a search found in this cell. The orbitals with a U have less symmetry than the starting structure, and the atoms were free to follow."]}}